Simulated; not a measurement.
{"formula": "RuIrO4", "space_group": "I4_1md", "property": "vacancy", "of": {"defect": "O vacancy", "site": ["O", "8b", 0, 0.1926, 0.7502], "charge": 0}, "method": {"name": "r²SCAN supercell, relaxed in a fixed cell", "program": "dft", "known_error": "In 25 pure metals the vacancy's energy was 0.3 eV from the measured one on average and up to 1.1 eV off, and O's in twelve oxides 0.8 eV and up to 1.9; no alloy or metallic compound was checked, and of magnetic compounds only two oxides, whose O vacancies were 0.3 and 0.9 eV too high."}, "notes": ["It is in an antiferromagnetic supercell of 96 atoms that repeats every 11.0 Å.", "In the compound the chemical potential of O is at most its element's, and wherever it is lower, the vacancy costs less by as much.", "An element's sites are numbered in the order in which the structure lists them.", "The values leave out spin–orbit coupling.", "The remaining notes are on the crystal's structure and ground state.", "Without a U, r²SCAN can turn an insulating oxide or halide with moments into a metal.", "The magnetic orders were compared without spin–orbit coupling, which is strong on Ru, and can change which is lowest.", "r²SCAN can give a metal moments that are too large, or that the real one lacks, and can choose the wrong order."], "structure": {"cell": {"a": 6.344, "c": 6.286}, "sites": [["Ru", "4a", 0, 0, 0], ["Ir", "4a", 0, 0, 0.4986], ["O", "8b", 0, 0.1926, 0.7502], ["O", "8b", 0, 0.1926, 0.2484]], "relaxed_in": "r²SCAN", "starting_structure": "a calculated one from the Open Quantum Materials Database"}, "values": {"formation_energy_with_its_atom_put_in_its_element_eV": 3.89, "the_same_with_no_atom_moved_eV": 4.2, "element_as": "O₂ molecules", "change_of_net_moment_muB": 0.4}, "ground_state": {"method": "r²SCAN", "program": "dft", "energy_above_hull_meV_per_atom": 0, "magnetic_order": "antiferromagnetic"}, "notes_on_the_results": {"notes": ["Of the sites that DFT relaxed, the cheapest is O1.", "Relaxing moves the nearest atoms: 2 Ir by 0.15 Å inwards on average; 1 Ru by 0.05 Å inwards.", "A learned potential (PET-OMat) gave DFT its first guesses, and found no other low minimum by pushing the atoms around this vacancy. Also relaxed: O2, 0.06 eV higher (its largest move is Ir's 0.12 Å).", "The remaining notes are on the crystal's structure and ground state.", "Spin–orbit coupling takes the ground state's density of states at the Fermi level from 0.23 to 0.28 per eV per atom."]}, "run_times": {"this_property": ["The learned potential PET-OMat, relaxations of a supercell with a vacancy (95 atoms, 2 defect positions): 48 s on 16 vCPUs (AMD EPYC).", "r²SCAN relaxation in a fixed cell, 3 runs (3×3×3 k-mesh, spin-polarised): from 3.2 min (95 atoms, 5 steps) to 4.0 min (95 atoms, 6 steps) on 16 vCPUs (AMD EPYC), summing to 10 min.", "r²SCAN single point, 5 runs (spin-polarised): from 35 s (12 atoms, 1,536 k-points) to 14 min (95 atoms, 192 k-points) on 16 vCPUs (AMD EPYC), summing to 32 min.", "r²SCAN single point (12 atoms, 6×6×6 k-mesh, spin-polarised): 29 s on 4 vCPUs (AMD EPYC).", "Together these used 12 vCPU-hours.", "Its runs, timed or not, include those on the perfect crystal, but not any shared ones behind its element's energy."]}}